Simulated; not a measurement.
{"formula": "LaIrPH", "space_group": "P4/nmm", "property": "Mössbauer parameters", "of": {"nucleus": "193Ir"}, "method": {"name": "r²SCAN", "program": "dft", "known_error": "These runs use's own PAW data, which differ from the ground state's."}, "notes": ["Spin–orbit coupling is left out, which can move the gradients at and beside Ir. In our tests it moved some heavy elements' by next to nothing, and Bi's in Bi₂Se₃ by over half."], "structure": {"origin_choice": 2, "cell": {"a": 3.953, "c": 8.416}, "sites": [["La", "2c", 0.25, 0.25, 0.3205], ["Ir", "2a", 0.75, 0.25, 0], ["P", "2c", 0.25, 0.25, 0.8403], ["H", "2b", 0.75, 0.25, 0.5]], "relaxed_in": "r²SCAN", "starting_structure": "a calculated one, made by putting other elements into a structure from the Materials Project or the Crystallography Open Database and relaxing it with the learned potential PET-OMat"}, "values": {"sites": {"Ir": {"isomer_shift_mm_per_s": -0.52, "quadrupole_splitting_mm_per_s": -1.31, "Vzz_1e21_V_per_m2": -8.46, "asymmetry": 0, "Vzz_axis": "along c"}}}, "ground_state": {"method": "r²SCAN", "program": "dft", "energy_above_hull_meV_per_atom": 57, "magnetic_order": "none"}, "notes_on_the_results": {"notes": ["The parameters are for atoms at rest. Velocities are for the γ ray of 73 keV. The splitting has the sign of eQVzz, for the ground level's tabulated quadrupole moment Q of +751 mb (Stone, IAEA, INDC(NDS)-0833, 2021).", "By Löwdin's projections in the DFT code, Ir's d orbitals hold 8.01 electrons, and dxy + dx²−y² − (dxz + dyz)/2 − dz² is −0.09, with z along the axis of Vzz. These counts move charge from anions to cations, so they compare only between sites with like neighbours, and to about 0.03 electron. A positive imbalance makes Vzz more positive, but uneven p orbitals, which aren't counted, often outweigh it.", "The isomer shift is against Ir metal, from the density at the nucleus by a straight line that is fitted to the measured shifts of 7 sites. So few sites make the known error itself unsure, and five of them are complex ions, which we calculated in salts of our own choice."]}, "run_times": {"this_property": ["r²SCAN single point with electric field gradients (8 atoms, 3,072 k-points): 53 s on 4 vCPUs (Intel Xeon).", "r²SCAN single point with electric field gradients on a coarser k-mesh as a check (8 atoms, 1,440 k-points): 28 s on 4 vCPUs (Intel Xeon).", "r²SCAN single point (8 atoms, 648 k-points): 23 s on 4 vCPUs (Intel Xeon).", "Together these used 6.9 vCPU-minutes."]}}